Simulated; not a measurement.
{"formula": "YC2", "space_group": "I4/mmm", "property": "dilute substitutional solute", "of": {"solute": "O", "on_the_site_of": "C"}, "method": {"name": "r²SCAN supercell, relaxed in a fixed cell and corrected for its strain", "program": "dft", "known_error": "In pure non-magnetic metals, plain r²SCAN missed 22 measured heats of solution by 0.13 eV on average and up to 0.5, 32 changes of volume by 0.6 Å³ and up to 3.8, with transition metals' the worst, and 18 bindings with a vacancy by 0.07 eV and up to 0.2, and all three heats at saturation were 0.3 to 0.7 eV too high; no compound was checked."}, "notes": ["One atom of O took the place of one of C in a supercell of 48 atoms that repeats every 9.6 Å, and the atoms were relaxed in the fixed cell.", "Only the kinds of vacancy beside the solute were calculated, and the host's commonest may be another.", "The remaining notes are on the crystal's structure and ground state.", "A real form can lie above another if it is made at high pressure or temperature. DFT can also misrank two forms, as r²SCAN puts rutile above anatase, and hcp Co above bcc."], "caution": "Some of these results are doubtful; see the notes after them.", "structure": {"cell": {"a": 3.676, "c": 6.186}, "sites": [["Y", "2a", 0, 0, 0], ["C", "4e", 0, 0, 0.3955]], "relaxed_in": "r²SCAN", "starting_structure": "a measured one from the Crystallography Open Database"}, "values": {"replaces": "C", "heat_of_solution_from_its_element_eV": -2.39, "chemical_potential_of_the_replaced_atom_for_that_heat_from_its_element_eV": 0.0, "heat_of_solution_at_saturation_eV": 3.24, "change_of_volume_Å3_per_solute_atom": -0.3, "strongest_binding_with_a_neighbouring_vacancy_eV": 3.04, "that_vacancy_is_of": "C"}, "ground_state": {"method": "r²SCAN", "program": "dft", "energy_above_hull_meV_per_atom": 53, "magnetic_order": "none"}, "notes_on_the_results": {"notes": ["Its heat of solution on C is −2.39 eV, counted from O₂ molecules, so dissolving it gives off heat. By these energies the host lies above a mixture of other phases, and so can't grow in equilibrium. The conditions that those would set stand in for its growth, with a chemical potential, counted from the element at 0 K, of 0.00 eV for C. At saturation the heat on C is 3.24 eV, with chemical potentials, counted from the elements at 0 K, of −5.63 eV for O and 0.00 eV for C, in equilibrium with elemental C, solid Y₄C₇ from the Materials Project and solid Y₂O₃ from the Materials Project. The higher the heat at saturation, the less dissolves there. The other elements' sites weren't calculated, and may be cheaper. The host lies 53 meV per atom above its competing phases of other formulas, and is taken as level with them for the chemical potentials, which is a convention: setting them by the host and some of those phases could move a heat by many times that much.", "Relaxing moves the nearest atom, C, by 0.24 Å inwards. The O ends 0.60 Å off the site, and as nearest neighbours has 1 C at 1.44 Å. By the cell's stress and the host's bulk modulus, each atom of O would shrink the crystal by 0.3 Å³, or 2% of a mean atom's volume. This state has no moments, and no run started with one on the solute.", "Its binding energy with a vacancy of C at 1.29 Å is 3.04 eV, so they attract. There the O, which is on C, moves 0.64 Å towards the empty site, which is 50% of the way. That is counted from the solute and the vacancy in cells of their own, with every cell corrected for its strain.", "A vacancy of C at 1.29 Å gains 3.04 eV beside the O, and alone takes only 0.47 eV in the growth for which the heat of solution is given. So by these energies the O would make its own vacancy, and dissolve more cheaply than the heat of solution says, which is for the lone atom.", "No site between the atoms was calculated. Each cell was relaxed again after the O, or a lone vacancy's neighbour, had been pushed 0.3 Å off its place, so that no symmetry could hold it. That lowered the cell's energy by 0.17 eV for the lone O on C, and the results above are for that form. A lower form may still have been missed. Zero-point motion and the entropy of vibrations are left out.", "The remaining notes are on the crystal's structure and ground state.", "Another structure of this formula, one from OQMD in space group C2/m, lies 20 meV per atom below the crystal."]}, "run_times": {"this_property": ["Choice of a supercell: 2 s on 16 vCPUs (AMD EPYC).", "r²SCAN single point (3 atoms, 3,456 k-points): 6 s on 4 vCPUs (AMD EPYC).", "r²SCAN single point, 2 runs (3 atoms, 3,456 k-points): 8 to 9 s each on 4 vCPUs (AMD EPYC).", "r²SCAN single point, 4 runs (6×6×6 k-mesh): from 26 s (47 atoms) to 2.4 min (48 atoms) on 16 vCPUs (AMD EPYC), summing to 3.9 min.", "r²SCAN relaxation in a fixed cell, 9 runs (3×3×3 k-mesh): from 11 s (48 atoms, 5 steps) to 37 s (48 atoms, 7 steps) on 16 vCPUs (AMD EPYC), summing to 3.2 min.", "r²SCAN relaxation in a fixed cell (47 atoms, 3×3×3 k-mesh, 7 steps): 21 s on 16 vCPUs (AMD EPYC).", "Together these used 2.0 vCPU-hours.", "Its runs, timed or not, include those on the perfect crystal, but not any shared ones behind its elements' energies and its competing phases."]}}